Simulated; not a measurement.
{"material": "Pa-3 PdAs₂(100) on Fm-3m TaC(100)", "family": "joints between two conductors", "design": {"substrate": "TaC", "film": "PdAs2", "fit": 1}, "method": "One abrupt interface between two stoichiometric slabs in vacuum, at 0 K, with the film strained to the substrate. Indices are on the axes of each space group's standard setting. Each crystal was relaxed beforehand in r²SCAN+rVV10 in VASP. The learned potential PET-MAD ranked its faces and endings, and with D3 chose the arrangement, and but for magnetic metals and some other magnets set the film's thinning and inner displacements and each slab's far face, which DFT holds as they are. r²SCAN+rVV10 in our DFT code (PAW, 480 eV, dipole correction) relaxed up to 6 Å on each side of the interface, and the same atoms of each slab alone, for up to three pairs of endings. The values are those of the pair with the highest work of separation less the cost of its two cuts, which is the potential's less what the bare slabs gain in DFT.", "check_against_measurements": {"summary": "The works were compared with published values for 30 pairs. The 6 pairs of solid elements, whose values rest on estimated surface energies, were 0.27 J/m² off (root mean square), but the 24 of a metal on a carbide, nitride or boride, mostly measured as liquid drops and then raised by 28% (the median by which the solid metals' calculated surface energies exceed their liquids' measured surface tensions), were 1.3 J/m² too high on average, and their differences hardly beat predicting none (1.15 against 1.26 J/m²). The work functions of 41 faces, nearly all of elements, were 0.31 eV off, and 0.11 eV too low on average. Works between other compounds, and the distance, are unchecked. About a fifth of the library was added after this comparison: most of its magnets, ordered alloys and semimetals, every crystal of over 24 atoms, and those with Pr, Nd or a noble gas.", "properties": {"work of separation": {"bar": "missed, with an error in a change of 1.18 J/m², against a bar of 0.45 and 1.44 for predicting no change", "least_change_taken_as_resolved": "1.45 J/m²"}, "contact potential": {"bar": "missed, with an error in a change of 0.41 eV, against a bar of 0.30 and 0.82 for predicting no change", "least_change_taken_as_resolved": "0.45 eV"}}}, "warnings": ["Nothing tests how far the two crystals would react in time, or whether this interface could be grown. Other faces, endings or oxygen contents can give very different values."], "caution": "Some of these results are doubtful; see the notes after them.", "substrate": {"formula": "TaC", "space_group": "Fm-3m", "lattice_lengths_A": [4.455, 4.455, 4.455], "face": "(100)", "cells_in_the_ending": 1, "outer_planes_before_relaxing": "TaC, TaC at 2.2 Å", "on_the_relaxed_bare_face": "each element's outermost atom lies at a depth of 0.0 Å for C and 0.2 Å for Ta", "bare_work_function_eV": 3.68}, "film": {"formula": "PdAs2", "space_group": "Pa-3", "lattice_lengths_A": [6.01, 6.01, 6.01], "face": "(100)", "cells_in_the_ending": 1, "outer_planes_before_relaxing": "As₂, Pd₂ at 0.7 Å, As₂ at 1.4 Å", "on_the_relaxed_bare_face": "each element's outermost atom lies at a depth of 0.0 Å for As and 0.1 Å for Pd", "note": "The lattice lengths are the unstrained crystal's, and the bare levels the strained film's.", "bare_work_function_eV": 4.92}, "fit": "1 cell of PdAs₂(100) on 4 of TaC(100), with [001] along [011], in 39.7 Å² and 72 atoms; the film is strained by +4.8% and +4.8% in the plane and −2.9% along its normal", "values": {"work_of_separation_J_per_m2": 1.34, "shortest_distance_across_A": 2.72, "contact_potential_eV": 1.24}, "standard_errors": {}, "definitions": {"work_of_separation_J_per_m2": "The energy to part the interface into two relaxed slabs, with the film still strained.", "shortest_distance_across_A": "The shortest distance between an atom of the substrate and one of the film.", "contact_potential_eV": "The film's work function less the substrate's, on the bare faces that join."}, "search": ["the learned potential PET-MAD, with D3's dispersion, relaxed 32 placings, and has a work of separation of 1.31 J/m² for this one", "TaC ends, before relaxing and in one cell of its face, in TaC, TaC at 2.2 Å", "PdAs₂ ends, before relaxing and in one cell of its face, in As₂, Pd₂ at 0.7 Å, As₂ at 1.4 Å"], "other_endings": [], "bonding": "shortest distance across 2.72 Å (As–Ta, the film's atom first); contacts within 1.17 times their covalent radii and 0.7 Å of both atoms' shortest: As–Ta 5.0 per nm² at 2.72 Å, Pd–Ta 5.0 per nm² at 3.22 Å", "structure": {"cell_A": [[6.301, 0.0, 0.0], [0.0, 6.301, 0.0], [0.0, 0.0, 36.0]], "symbols": "Ta C Ta C Ta C Ta C Ta C Ta C Ta C Ta C Ta C Ta C Ta C Ta C Ta C Ta C Ta C Ta C Ta C Ta C Ta C Ta C Ta C Ta C Ta C Ta C As As Pd Pd As As As As Pd Pd As As As As Pd Pd As As As As Pd Pd As As", "substrate_atoms": 48, "positions_from_the_learned_potential_A": [[1.58, 1.58, 6.75], [0.0, 3.15, 6.53], [0.0, 6.3, 8.89], [1.58, 1.58, 8.81], [1.58, 1.58, 11.06], [3.15, -0.0, 11.06], [0.01, 0.0, 13.3], [1.58, 1.58, 13.27], [1.57, 1.58, 15.48], [0.01, 6.29, 15.53], [0.01, 6.3, 17.69], [1.58, 1.58, 17.8], [1.58, 4.73, 6.75], [0.0, 0.0, 6.53], [0.0, 3.15, 8.89], [1.58, 4.73, 8.81], [1.58, 4.73, 11.06], [3.15, 3.15, 11.06], [0.0, 3.14, 13.31], [1.58, 4.72, 13.26], [1.58, 4.71, 15.47], [6.3, 3.15, 15.55], [0.0, 3.14, 17.66], [1.58, 4.7, 17.74], [4.73, 1.58, 6.75], [3.15, 3.15, 6.53], [3.15, 6.3, 8.89], [4.73, 1.58, 8.81], [4.73, 1.58, 11.06], [6.3, -0.0, 11.06], [3.15, 6.3, 13.31], [4.73, 1.57, 13.27], [4.73, 1.57, 15.48], [3.14, 6.3, 15.55], [3.16, 0.0, 17.65], [4.73, 1.56, 17.8], [4.73, 4.73, 6.75], [3.15, 0.0, 6.53], [3.15, 3.15, 8.89], [4.73, 4.73, 8.81], [4.73, 4.73, 11.06], [6.3, 3.15, 11.06], [3.16, 3.15, 13.3], [4.73, 4.73, 13.26], [4.73, 4.73, 15.47], [3.16, 3.15, 15.53], [3.16, 3.15, 17.69], [4.73, 4.74, 17.74], [1.22, 2.28, 29.47], [4.37, 0.84, 29.47], [0.35, 6.25, 29.44], [3.5, 3.17, 29.44], [5.75, 3.98, 29.01], [2.6, 5.44, 29.0], [1.5, 2.25, 27.04], [4.65, 0.88, 27.03], [2.38, 6.22, 26.52], [5.53, 3.21, 26.52], [3.1, 3.88, 25.97], [6.25, 5.54, 25.97], [6.23, 2.4, 24.22], [3.08, 0.73, 24.22], [5.49, 0.01, 23.66], [2.34, 3.12, 23.66], [4.72, 3.92, 23.06], [1.57, 5.51, 23.06], [1.74, 2.35, 21.28], [4.88, 0.77, 21.28], [2.52, 6.25, 20.81], [5.67, 3.17, 20.81], [3.32, 3.91, 20.27], [0.17, 5.52, 20.26]], "relaxed_positions_A": [[1.58, 1.58, 6.75], [0.0, 3.15, 6.53], [0.0, 6.3, 8.89], [1.58, 1.58, 8.81], [1.58, 1.58, 11.06], [3.15, 0.0, 11.06], [0.01, 0.0, 13.33], [1.58, 1.58, 13.27], [1.59, 1.58, 15.51], [0.01, 6.3, 15.54], [0.02, 6.27, 17.7], [1.59, 1.58, 17.8], [1.58, 4.73, 6.75], [0.0, 0.0, 6.53], [0.0, 3.15, 8.89], [1.58, 4.73, 8.81], [1.58, 4.73, 11.06], [3.15, 3.15, 11.06], [0.0, 3.15, 13.34], [1.58, 4.72, 13.27], [1.58, 4.73, 15.52], [6.31, 3.15, 15.57], [0.01, 3.12, 17.69], [1.59, 4.71, 17.72], [4.73, 1.58, 6.75], [3.15, 3.15, 6.53], [3.15, 6.3, 8.89], [4.73, 1.58, 8.81], [4.73, 1.58, 11.06], [6.3, 0.0, 11.06], [3.15, 6.3, 13.34], [4.73, 1.57, 13.27], [4.74, 1.57, 15.51], [3.16, 6.3, 15.57], [3.16, 0.03, 17.69], [4.74, 1.57, 17.8], [4.73, 4.73, 6.75], [3.15, 0.0, 6.53], [3.15, 3.15, 8.89], [4.73, 4.73, 8.81], [4.73, 4.73, 11.06], [6.3, 3.15, 11.06], [3.16, 3.15, 13.33], [4.73, 4.73, 13.27], [4.73, 4.72, 15.52], [3.16, 3.15, 15.54], [3.17, 3.18, 17.7], [4.74, 4.74, 17.72], [1.06, 2.28, 29.51], [4.21, 0.84, 29.51], [0.19, 6.25, 29.48], [3.34, 3.18, 29.48], [5.59, 3.99, 29.05], [2.44, 5.44, 29.04], [1.34, 2.25, 27.07], [4.49, 0.88, 27.07], [2.22, 6.22, 26.56], [5.37, 3.21, 26.56], [2.94, 3.88, 26.01], [6.09, 5.55, 26.01], [6.13, 2.4, 24.24], [2.98, 0.74, 24.24], [5.38, 0.02, 23.69], [2.23, 3.12, 23.7], [4.61, 3.92, 23.09], [1.46, 5.51, 23.09], [1.7, 2.36, 21.32], [4.85, 0.78, 21.32], [2.49, 6.27, 20.84], [5.64, 3.17, 20.84], [3.29, 3.93, 20.31], [0.14, 5.51, 20.31]], "largest_force_eV_per_A": 0.039}, "notes_on_the_results": {"warnings": ["Alone, the slab of PdAs₂ has rearranged, moving an atom of As by 1.4 Å. Its bare levels are that slab's, and the work is measured against it."]}, "run_times": ["structure search with the learned potential PET-MAD and D3 (72 atoms): 111 s on 16 vCPUs (AMD EPYC).", "r²SCAN+rVV10 relaxation of a slab in our DFT code, 3 runs (24 to 72 atoms): 38 to 218 s each on 16 vCPUs (AMD EPYC, Intel Xeon).", "r²SCAN+rVV10 single point of a slab in our DFT code, 3 runs (24 to 72 atoms): 40 to 162 s each on 16 vCPUs (AMD EPYC, Intel Xeon)."]}